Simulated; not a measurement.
{"title": "Cl* + H* → HCl(g), at two top atoms that face each other across a trough (In–Cl and Sb–H) on InSb(110)", "sort": "recombinative desorption", "process": "epitaxy on InSb from the vapour, or its doping, pretreatment or contamination", "equation": "Cl* + H* → HCl(g)", "surface": "InSb(110): unreconstructed, and the face of cleavage rather than the usual one of growth. It is clean but for the reacting site. The site is two top atoms that face each other across a trough (In and Sb), of which the first bears Cl and the second H. In the equation, * marks a group on the surface.", "series": [{"series": "recombinative desorption, as the crystal changes (reaction: Cl* + H* → HCl(g); face: (110); cover of the other sites: none; site: two top atoms that face each other across a trough)", "what_changes": "the crystal", "here": "InSb, at two top atoms that face each other across a trough (In–Cl and Sb–H)"}, {"series": "recombinative desorption, as the reaction changes (crystal: InSb; face: (110); cover of the other sites: none; site: two top atoms that face each other across a trough)", "what_changes": "the reaction", "here": "Cl* + H* → HCl(g), at two top atoms that face each other across a trough (In–Cl and Sb–H)"}, {"series": "recombinative desorption, as the site changes (reaction: Cl* + H* → HCl(g); crystal: InSb; face: (110); cover of the other sites: none)", "what_changes": "the site", "here": "at two top atoms that face each other across a trough (In–Cl and Sb–H)"}], "method": {"slab": "The slab has 5 atomic layers, and was built at the bulk's r²SCAN+rVV10 lattice constants. Its lowest layer is held, as is the underside's ending of H. The top's reconstruction and cover were chosen, and weren't tested against others. For this record DFT relaxed all but the 24 held atoms of the slab's 74 (In₃₀Sb₃₀H₁₃Cl), in a periodic cell of 13.83 by 13.04 Å at 90° (1.80 nm²) that is 25 Å high.", "dft": "Plane-wave PAW DFT in our DFT code, with a cutoff of 510 eV (around which the plane waves fade out), a 2×2 mesh of k-points shifted from Γ by 0.5 and 0.5 of a step, Gaussian smearing of 0.02 eV and a dipole correction. Each gas is one molecule in a box, at the same cutoff. Structures were converged on r²SCAN+rVV10's own forces, to 0.03 eV/Å unless a doubt says otherwise, by our optimiser, in which a learned potential only chooses the next point. Each energy is then a single point with a search for lower electronic states, magnetic ones included. The values in HSE06-D3(BJ), rev-vdW-DF2, RPBE and ωB97M-V are such single points on r²SCAN+rVV10's structures, and not those methods' own minima or saddles. RPBE has no dispersion term, so can put a state that dispersion binds, as it does a large adsorbed molecule, far too high.", "search": "Paths were searched with the potential PET-MAD (PET-MAD-S 1.6, learned from r²SCAN without spin), with D3(BJ) added. From 1 choice of reacting atoms it relaxed 95 poses with the bonds half made, tried to climb from 1 of them to saddles, and drove the bonds from 10 other starts, and found 11 paths, repeats included. One of the lowest paths was then tried in DFT. Each saddle has a negative curvature in DFT, and was followed down on both sides. A lower path, or another reaction altogether, may exist.", "zero_point_terms": "They are harmonic, from the vibrations of 10 atoms at and around the reacting bonds, with all the others held. Each is for r²SCAN+rVV10's own states, and needn't suit a method whose value is between others.", "warnings": "The optimiser's points go through the program's interface for dynamics, which can warn of a trajectory's energy whenever the search jumps to an unrelated structure. A real change of electronic state at a given structure shows against its single point, and is then listed as a doubt."}, "known_errors": ["This sort of step missed our check against measurements. Against 6 measured barriers to the desorption of H₂ from Si, Ge and diamond, and of HCl and HBr from Ge, with zero-point terms added and the lowest of our mechanisms for each, r²SCAN+rVV10 was off by 0.33 eV on average (15% of their mean size), and too high in 4. On the same structures the error was 0.34 eV (15%) in HSE06-D3(BJ), 0.43 eV (19%) in rev-vdW-DF2, 0.49 eV (21%) in RPBE. Of 8 differences over 0.3 eV between those cases, r²SCAN+rVV10 had the right sign in 8, and was off by 0.63 eV (39%) on average. Most of the references rest on desorption peaks with an assumed prefactor, and are uncertain by about 15%. The largest misses, on diamond, are each for one mechanism. ", "In 94 random steps of this kind, a second search with two to four times the tries found a path more than 0.1 eV lower, or one with no barrier, in 6, where barriers averaged 1.0 eV. Six slower ones hadn't ended, and neither search can find a mechanism that wasn't among its routes.", "On our structures, mostly of non-metals, VASP's single points repeated 133 of r²SCAN+rVV10's barriers to 0.008 eV on average (1% of their mean size), and 159 reaction energies to 0.012 eV (1%). A finer k-mesh moved such values by under 0.01 eV on average (under 1%), and by 0.17 eV at most.", "Energies are electronic ones, extrapolated to no smearing, with no zero-point, thermal or entropy terms and no spin–orbit coupling. They hold for this slab and coverage, and the slab's size wasn't varied for this case."], "reacting_bonds": {"site_and_mechanism": "the two groups join and leave", "bonds_to_form": ["Cl74–H73"], "bonds_to_break": ["Sb10–H73"], "bonds_free_to_break_or_stay": ["In8–Cl74"]}, "outcome": "One saddle was found on the path. The path's largest rise is from the surface before the step to the products apart.", "values": [{"quantity": "barrier", "definition": "The energy of the saddle less that of the surface before the step.", "eV": {"r²SCAN+rVV10": 0.42, "HSE06-D3(BJ)": 0.47, "rev-vdW-DF2": 0.37, "RPBE": 0.41, "ωB97M-V": 0.71}, "agreement": "The slab's 4 methods with dispersion span 0.34 eV, or 81% of r²SCAN+rVV10's value.", "zero_point_term_to_add_eV": {"r²SCAN+rVV10": -0.08}}, {"quantity": "reverse barrier", "definition": "The energy of the saddle less that of the path's end.", "eV": {"r²SCAN+rVV10": 0.1, "HSE06-D3(BJ)": 0.17, "rev-vdW-DF2": 0.09, "RPBE": 0.13, "ωB97M-V": 0.32}, "agreement": "The slab's 4 methods with dispersion span 0.23 eV.", "zero_point_term_to_add_eV": {"r²SCAN+rVV10": -0.09}}, {"quantity": "largest rise", "definition": "Each method's own largest rise from one state to a later one, between the reactants and the products, among the states that it calculated. In r²SCAN+rVV10 it's from the surface before the step to the products apart.", "eV": {"r²SCAN+rVV10": 0.79, "HSE06-D3(BJ)": 0.8, "rev-vdW-DF2": 0.68, "RPBE": 0.41, "ωB97M-V": 0.8}, "agreement": "The slab's 4 methods with dispersion span 0.12 eV, or 15% of r²SCAN+rVV10's value.", "zero_point_term_to_add_eV": {"r²SCAN+rVV10": -0.02}}, {"quantity": "reaction energy", "definition": "The energy of the products apart less that of the surface before the step. It's negative where the step releases energy. The surface after is the lowest of 2 relaxed forms.", "eV": {"r²SCAN+rVV10": 0.79, "HSE06-D3(BJ)": 0.8, "rev-vdW-DF2": 0.68, "RPBE": 0.34, "ωB97M-V": 0.8}, "agreement": "The slab's 4 methods with dispersion agree on the sign, and span 0.12 eV, or 15% of r²SCAN+rVV10's value. RPBE, without dispersion, has the same sign as r²SCAN+rVV10.", "zero_point_term_to_add_eV": {"r²SCAN+rVV10": -0.02}}, {"quantity": "reaction energy before anything leaves", "definition": "The energy of the path's end less that of the surface before the step.", "eV": {"r²SCAN+rVV10": 0.33, "HSE06-D3(BJ)": 0.31, "rev-vdW-DF2": 0.28, "RPBE": 0.28, "ωB97M-V": 0.39}, "agreement": "The slab's 4 methods with dispersion agree on the sign, and span 0.11 eV, or 33% of r²SCAN+rVV10's value. RPBE, without dispersion, has the same sign as r²SCAN+rVV10.", "zero_point_term_to_add_eV": {"r²SCAN+rVV10": 0.01}}, {"quantity": "desorption energy of what leaves", "definition": "The energy of the products apart less that of the path's end. It includes the surface's relaxation afterwards, and no barrier to it was searched for.", "eV": {"r²SCAN+rVV10": 0.46, "HSE06-D3(BJ)": 0.5, "rev-vdW-DF2": 0.4, "RPBE": 0.05, "ωB97M-V": 0.41}, "agreement": "The slab's 4 methods with dispersion agree on the sign, and span 0.10 eV, or 22% of r²SCAN+rVV10's value. RPBE, without dispersion, has the same sign as r²SCAN+rVV10.", "zero_point_term_to_add_eV": {"r²SCAN+rVV10": -0.02}}], "rate_constants": {"about": "log₁₀ of rates in s⁻¹ over one saddle at one site, by harmonic transition-state theory. Each takes its method's energies, and r²SCAN+rVV10's quantum vibrations of the atoms that the zero-point terms cover, with those under 50 cm⁻¹ raised to that. The spread is that of the methods with dispersion. It isn't the whole error, since tunnelling, other paths, anharmonic motion and the other atoms' entropy are left out. None is given where a barrier is too low for the theory, or from a molecule that the method binds by under 3kT. They haven't been checked against measurements, and aren't rates of growth or etching.", "tables": [{"of": "From the surface before the step over the saddle. The products lie above this saddle, so the whole step can be far slower.", "rates": [{"celsius": 300, "log10_per_second": {"r²SCAN+rVV10": 9.4, "HSE06-D3(BJ)": 8.9, "rev-vdW-DF2": 9.8, "RPBE": 9.5, "ωB97M-V": 6.9}, "spread_in_decades": 2.9}, {"celsius": 400, "log10_per_second": {"r²SCAN+rVV10": 9.8, "HSE06-D3(BJ)": 9.5, "rev-vdW-DF2": 10.2, "RPBE": 9.9, "ωB97M-V": 7.7}, "spread_in_decades": 2.5}, {"celsius": 500, "log10_per_second": {"r²SCAN+rVV10": 10.2, "HSE06-D3(BJ)": 9.9, "rev-vdW-DF2": 10.5, "RPBE": 10.3, "ωB97M-V": 8.3}, "spread_in_decades": 2.2}]}, {"of": "Backwards from the path's end over the saddle. The molecule can desorb instead, so this doesn't rank gases by how readily they react.", "rates": [{"celsius": 300, "log10_per_second": {"r²SCAN+rVV10": null, "HSE06-D3(BJ)": 11.5, "rev-vdW-DF2": null, "RPBE": null, "ωB97M-V": 10.2}}, {"celsius": 400, "log10_per_second": {"r²SCAN+rVV10": null, "HSE06-D3(BJ)": 11.6, "rev-vdW-DF2": null, "RPBE": null, "ωB97M-V": 10.5}}, {"celsius": 500, "log10_per_second": {"r²SCAN+rVV10": null, "HSE06-D3(BJ)": 11.7, "rev-vdW-DF2": null, "RPBE": null, "ωB97M-V": 10.7}}]}]}, "states": {"about": "All of these are r²SCAN+rVV10's, unless a key names another method. An atom's number is its place in the cell, and a bonded neighbour is any atom within about 1.3 times the sum of the covalent radii, which at a saddle can be a mere contact. Energies count from the surface before the step, with any arriving gas far away. An imaginary wavenumber is from DFT's curvature along a direction that the optimiser's model gave, so its size is a lower limit. Stiff vibrations are the harmonic ones above 1300 cm⁻¹, of the atoms around the reacting bonds alone. A slab's gap and edges are those of the whole thin slab at its k-points, surface states and underside included, so they aren't the material's own. Those points omit Γ, so they can overstate even the slab's gap, and serve only to compare states. Where a molecule has no bound empty level, its LUMO is a state of its box. The dipole is the whole cell's, and is positive where its positive end is on top.", "in_order": [{"state": "the surface before the step", "is": "a minimum", "energy_eV": 0.0, "lengths_Å": {"Cl74–H73": 3.3, "Sb10–H73": 1.7, "In8–Cl74": 2.43}, "stiff_vibrations_per_cm": [1965], "bonded_neighbours_Å": {"In8": "Cl74 2.43, Sb20 2.84, Sb4 2.85, Sb5 2.85", "Sb10": "H73 1.70, In1 2.85, In2 2.86, In22 2.87", "H73": "Sb10 1.70", "Cl74": "In8 2.43"}, "bader_charges_e": {"In8": 0.77, "Sb10": -0.11, "H73": -0.24, "Cl74": -0.68}, "gap_eV": {"r²SCAN+rVV10": 1.45, "HSE06-D3(BJ)": 1.77}, "band_edges_from_the_vacuum_eV": {"r²SCAN+rVV10": {"highest_filled": -5.29, "lowest_empty": -3.84}, "HSE06-D3(BJ)": {"highest_filled": -5.43, "lowest_empty": -3.65}}, "dipole_e_Å": -0.02}, {"state": "the path's start", "is": "a minimum", "energy_eV": 0.0, "lengths_Å": {"Cl74–H73": 3.25, "Sb10–H73": 1.7, "In8–Cl74": 2.43}}, {"state": "the saddle", "is": "a saddle", "energy_eV": 0.42, "lengths_Å": {"Cl74–H73": 1.63, "Sb10–H73": 1.97, "In8–Cl74": 2.69}, "angles_deg": {"Sb10–H73–Cl74": 168, "In8–Cl74–H73": 116}, "imaginary_wavenumber_per_cm": 442, "bonded_neighbours_Å": {"In8": "Cl74 2.69, Sb20 2.80, Sb4 2.83, Sb5 2.87", "Sb10": "H73 1.97, In2 2.81, In22 2.85, In1 2.85", "H73": "Cl74 1.63, Sb10 1.97", "Cl74": "H73 1.63, In8 2.69"}, "bader_charges_e": {"In8": 0.65, "Sb10": -0.4, "H73": 0.14, "Cl74": -0.55}, "gap_eV": {"r²SCAN+rVV10": 1.47, "HSE06-D3(BJ)": 1.78}, "dipole_e_Å": 0.12}, {"state": "the path's end", "is": "a minimum", "energy_eV": 0.33, "lengths_Å": {"Cl74–H73": 1.34, "Sb10–H73": 2.51, "In8–Cl74": 2.98}, "stiff_vibrations_per_cm": [2155], "bonded_neighbours_Å": {"In8": "Sb20 2.80, Sb4 2.82, Sb5 2.83, Cl74 2.98", "Sb10": "In2 2.81, In1 2.83, In22 2.85", "H73": "Cl74 1.34", "Cl74": "H73 1.34, In8 2.98"}, "bader_charges_e": {"In8": 0.56, "Sb10": -0.5, "H73": 0.3, "Cl74": -0.39}, "gap_eV": {"r²SCAN+rVV10": 1.47, "HSE06-D3(BJ)": 1.78}, "dipole_e_Å": 0.23}, {"state": "the surface after the step", "is": "a minimum", "bonded_neighbours_Å": {"In8": "Sb20 2.80, Sb4 2.81, Sb5 2.81", "Sb10": "In1 2.81, In2 2.81, In22 2.84"}, "bader_charges_e": {"In8": 0.47, "Sb10": -0.42}, "gap_eV": {"r²SCAN+rVV10": 1.45, "HSE06-D3(BJ)": 1.75}, "band_edges_from_the_vacuum_eV": {"r²SCAN+rVV10": {"highest_filled": -5.04, "lowest_empty": -3.59}, "HSE06-D3(BJ)": {"highest_filled": -5.16, "lowest_empty": -3.4}}, "dipole_e_Å": 0.25}, {"state": "the leaving gas", "is": "a molecule of HCl", "lengths_Å": {"Cl74–H73": 1.28}, "stiff_vibrations_per_cm": [2971], "bonded_neighbours_Å": {"H73": "Cl74 1.28", "Cl74": "H73 1.28"}, "bader_charges_e": {"H73": 0.29, "Cl74": -0.29}, "homo_lumo_gap_eV": {"r²SCAN+rVV10": 7.77, "HSE06-D3(BJ)": 8.29}}]}, "structures": {"about": "Positions in Å of the reacting groups and the atoms that hold them, with the vacuum along +z. The slab is periodic in its plane, so two bonded atoms may be printed a cell apart. The minima and saddles are r²SCAN+rVV10's.", "the path's start": "In1 -0.28 12.59 16.07; In2 4.91 12.57 16.10; Sb4 2.33 4.55 17.00; Sb5 6.87 4.57 16.98; In8 4.59 6.24 16.57; Sb10 2.31 11.44 16.43; Sb20 4.63 7.96 14.32; In22 2.36 9.59 14.24; H73 2.31 10.36 17.73; Cl74 4.51 8.02 18.23", "the saddle": "In1 -0.09 12.40 16.13; In2 4.79 12.47 16.07; Sb4 2.28 4.55 16.96; Sb5 6.79 4.70 17.00; In8 4.46 6.25 16.37; Sb10 2.40 11.13 16.69; Sb20 4.62 8.05 14.23; In22 2.35 9.68 14.24; H73 3.06 9.48 17.54; Cl74 3.89 8.20 18.12", "the path's end": "In1 -0.02 12.41 16.11; In2 4.68 12.44 16.08; Sb4 2.29 4.55 16.93; Sb5 6.87 4.60 16.96; In8 4.56 6.06 16.22; Sb10 2.35 11.07 16.85; Sb20 4.62 8.06 14.26; In22 2.32 9.70 14.35; H73 3.44 9.03 17.83; Cl74 4.20 8.08 18.38"}, "run_times": ["relaxations with the learned potential PET-MAD and D3(BJ) (74 atoms): 33 s on 8 vCPUs (AMD EPYC).", "search for the step's paths with the learned potential PET-MAD and D3(BJ) (74 atoms): 225 s on 16 vCPUs (AMD EPYC).", "r²SCAN+rVV10 relaxation in our DFT code, with the learned potential PET-MAD choosing the steps, 3 runs (72 to 74 atoms): 65 to 191 s each on 16 vCPUs (AMD EPYC, Intel Xeon).", "r²SCAN+rVV10 single point in our DFT code, with a search for lower electronic states, 7 runs (72 to 74 atoms): 125 to 244 s each on 16 vCPUs (AMD EPYC, AMD EPYC 9755, Intel Xeon).", "r²SCAN+rVV10 search for saddles and their ends in our DFT code, with the learned potential PET-MAD choosing the steps (74 atoms): 929 s on 16 vCPUs (Intel Xeon).", "r²SCAN+rVV10 relaxation of a molecule in our DFT code, with the learned potential PET-MAD choosing the steps (2 atoms): 16 s on 8 vCPUs (AMD EPYC).", "r²SCAN+rVV10 single point of a molecule in our DFT code, with a search for lower electronic states (2 atoms): 28 s on 8 vCPUs (Intel Xeon).", "rev-vdW-DF2 single point of a molecule in our DFT code, with a search for lower electronic states (2 atoms): 11 s on 8 vCPUs (AMD EPYC).", "RPBE single point of a molecule in our DFT code, with a search for lower electronic states (2 atoms): 6 s on 8 vCPUs (AMD EPYC).", "HSE06-D3(BJ) single point of a molecule in our DFT code, with a search for lower electronic states (2 atoms): 14 s on 8 vCPUs (AMD EPYC).", "ωB97M-V single point of a molecule in our DFT code, with a search for lower electronic states (2 atoms): 32 s on 8 vCPUs (AMD EPYC).", "rev-vdW-DF2 single point in our DFT code, with a search for lower electronic states (74 atoms): 98 s on 16 vCPUs (AMD EPYC).", "RPBE single point in our DFT code, with a search for lower electronic states (74 atoms): 311 s on 16 vCPUs (Intel Xeon).", "HSE06-D3(BJ) single point in our DFT code, with a search for lower electronic states (74 atoms): 26 s on one H100.", "ωB97M-V single point in our DFT code, with a search for lower electronic states (74 atoms): 80 s on one H100.", "rev-vdW-DF2 single points on 3 structures in our DFT code, with a search for lower electronic states (74 atoms): 262 s on 16 vCPUs (AMD EPYC).", "RPBE single points on 3 structures in our DFT code, with a search for lower electronic states (74 atoms): 257 s on 16 vCPUs (AMD EPYC).", "HSE06-D3(BJ) single points on 3 structures in our DFT code, with a search for lower electronic states (74 atoms): 78 s on one H100.", "ωB97M-V single points on 3 structures in our DFT code, with a search for lower electronic states (74 atoms): 234 s on one H100.", "r²SCAN+rVV10 force constants by finite differences in our DFT code, 4 runs (72 to 74 atoms): 880 to 3,417 s each on 16 vCPUs (AMD EPYC, Intel Xeon).", "r²SCAN+rVV10 force constants by finite differences in our DFT code (2 atoms): 120 s on 8 vCPUs (Intel Xeon)."]}